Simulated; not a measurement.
{"formula": "Sr2HgNpO6", "space_group": "C2/m", "property": "Mössbauer parameters", "of": {"nucleus": "237Np"}, "method": {"name": "r²SCAN", "program": "dft", "known_error": "In our tests its isomer shifts missed 6 measured ones by 6 mm/s on average, of a range of 92."}, "notes": ["The parameters are for atoms at rest. They are calculated with harder PAW data than usual. Velocities are for the γ ray of 59.54 keV. The coupling is eQVzz, for the ground level's tabulated quadrupole moment Q of +3886 mb (Stone, IAEA, INDC(NDS)-0833, 2021).", "The isomer shift is against NpAl₂, from the density at the nucleus by a straight line that is fitted to the measured shifts of 6 sites. So few sites, of which only one is in a metal, make the known error itself unsure. The one of Np(VI) was missed by 16 mm/s when it was left out of the fit. We haven't compared this nucleus's calculated couplings with measured ones.", "Spin–orbit coupling is left out, which can move the gradients at and beside Hg and Np. In our tests it moved some heavy elements' by next to nothing, and Bi's in Bi₂Se₃ by over half.", "The gradients are those of the magnetic state, whose order, uneven filling of the orbitals or slight distortion can give a site a gradient or an asymmetry that the structure's symmetry forbids.", "The line was fitted to shifts from −57 to +35 mm/s, so one outside that range may be further off.", "The remaining notes are on the crystal's structure and ground state.", "A partly filled 5f shell has several states in r²SCAN, and a calculation can end in one that is up to 0.1 eV per atom above the lowest, with another gap and another ranking of the magnetic orders.", "The ground state's moments on neptunium are the spins alone, without the orbital moments that spin–orbit coupling brings. The real moments on neptunium, and their order, may be quite different, or they may vanish.", "r²SCAN puts the filled 5f levels of neptunium too high and the empty ones too low, so the real gap may be much wider than r²SCAN's, as it was by 1.5 to 2 eV in our tests of three dioxides.", "With spin–orbit coupling a gap in r²SCAN is usually too narrow, so it needn't be nearer the real one than the gap without.", "r²SCAN can choose the wrong magnetic order, or give one to a crystal that really has none."], "structure": {"cell": {"a": 10.585, "b": 5.91, "c": 5.987, "beta": 124.13}, "sites": [["Sr", "4i", 0.2507, 0, 0.7255], ["Hg", "2a", 0, 0, 0], ["Np", "2d", 0, 0.5, 0.5], ["O", "4i", 0.2851, 0, 0.1711], ["O", "8j", 0.067, 0.2571, 0.3322]], "relaxed_in": "r²SCAN", "starting_structure": "a calculated one from the Alexandria database"}, "values": {"sites": {"Np": {"isomer_shift_mm_per_s": -61, "quadrupole_coupling_mm_per_s": null}}}, "ground_state": {"method": "r²SCAN", "program": "dft", "energy_above_hull_meV_per_atom": 62, "magnetic_order": "antiferromagnetic"}, "notes_on_the_results": {"notes": ["At Np the calculation gives a quadrupole coupling eQVzz of −42.30 mm/s, from Vzz = −21.6 at 83° to its shortest bond (to O) and η = 0.51, with Vzz in 10²¹ V/m².", "No quadrupole coupling is given as a value, since the f shell may be partly filled, and this calculation can't be relied on for which of its orbitals are filled.", "No hyperfine field is given, since at Np it usually comes mostly from the 5f electrons' orbital moment, which needs spin–orbit coupling."]}, "run_times": {"this_property": ["r²SCAN single point with electric field gradients (20 atoms, 150 k-points, spin-polarised, 800 eV cutoff): 96 s on 16 vCPUs (Intel Xeon)."]}}